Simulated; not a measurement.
{"formula": "MgTe", "space_group": "P6_3/mmc", "property": "point defect", "of": {"defect": "interstitial Li"}, "method": {"name": "r²SCAN+rVV10 supercell at one k-point, searched from several starting structures in PBEsol, corrected for its size, and set against HSE06's band edges", "program": "VASP 6.6.1, with our DFT code for the band edges and the permittivity, and pydefect 0.10.1 for the correction", "known_error": "This sort of defect wasn't checked systematically, but donors' levels deeper than 0.1 eV were 0.4 eV from measured ones on average, and anion vacancies' 0.6 eV; formation energies were 0.5 eV off for Schottky and Frenkel pairs, nearly all in halides, and a like calculation of neutral oxygen vacancies was 0.8 eV off."}, "notes": ["Charges from +1 to −1 were calculated, in a supercell of 48 atoms whose images lie 10.8 Å apart. There, at one mean-value k-point, away from Γ, VASP relaxed six defect structures with PBEsol, and then, with r²SCAN+rVV10, the best at each charge that the defect held. A relaxation stops, often at its first step in the second functional, once it is predicted to gain under 4 meV more in the first or 8 meV in the second, and that gain is counted. One that runs out of steps may have up to 50 meV left. The size correction (after Kumagai and Oba) uses a static permittivity of 16.5 to 19.9 by axis.", "Only the nearest neighbours are listed, so longer bonds may be left out.", "The remaining notes are on the crystal's structure and ground state.", "The gap in r²SCAN+rVV10 is typically 20 to 30% too narrow, by our tests.", "With spin–orbit coupling a gap in r²SCAN+rVV10 is usually too narrow, so it needn't be nearer the real one than the gap without."], "caution": "The crystal's structure or ground state is in some doubt; see the notes after the results.", "values": {"host_band_gap_eV": 1.51, "stable_charges": [1, 0], "transition_levels": [{"charges": "+1/0", "above_valence_band_eV": 1.5, "below_conduction_band_eV": 0.01, "kind": "shallow donor"}], "formation_energy_with_fermi_level_at_valence_band_top_eV": {"+1": -0.67, "0": 0.82}, "formation_energy_with_fermi_level_in_mid_gap_eV": 0.08, "growth_for_these_energies": {"favours_the_defect": "most", "chemical_potentials_from_elements_at_0_K_eV": {"Li": -0.76}, "in_equilibrium_with": ["elemental Mg", "solid Li₂Te from the Materials Project"]}}, "structure": {"cell": {"a": 4.191, "c": 6.839}, "sites": [["Mg", "2a", 0, 0, 0], ["Te", "2c", "1/3", "2/3", 0.25]], "relaxed_in": "r²SCAN+rVV10", "starting_structure": "a calculated one from the Open Quantum Materials Database"}, "ground_state": {"method": "r²SCAN+rVV10", "program": "our DFT code", "energy_above_hull_meV_per_atom": 23, "magnetic_order": "none"}, "notes_on_the_results": {"notes": ["Aligned by the mean electrostatic potential, HSE06's valence-band top lies 0.25 eV below r²SCAN+rVV10's, and its conduction-band bottom 0.09 eV below r²SCAN+rVV10's, whose gap is 1.34 eV with the supercell's settings. These values leave out spin–orbit coupling, which narrows the ground state's gap by 0.25 eV. Unless it is said below, a deep level stays put while those edges move, so its depth changes by that edge's shift.", "The level (+1/0) is shallow: no deeper state of its electron was found by a search that began in PBEsol, and a hydrogen-like model with a calculated band mass of 0.29 free-electron masses binds it by roughly 0.013 eV.", "At a charge of +1, it has 4 Te at 2.57 to 2.76 Å and 3 Mg at 2.89 Å.", "From its element at 0 K, whatever else that would form, it costs 0.76 eV less.", "With the Fermi level less than 0.67 eV above the valence-band top its energy is below zero, so it would form until it had pushed the Fermi level back.", "The remaining notes are on the crystal's structure and ground state.", "The crystal lies 23 meV per atom above another structure of this formula, a measured one (COD 1538744) in space group P6_3mc."]}, "run_times": {"this_property": ["Our DFT code, r²SCAN single point, 2 runs (4 atoms): 4 s (144 k-points) and 6 s (486 k-points) on 4 vCPUs (AMD EPYC).", "Our DFT code, r²SCAN single point with band energies, 3 runs (4 atoms): from 3 s (144 k-points, bands at 21 k-points) to 7 s (144 k-points, bands at 65 k-points) on 4 vCPUs (AMD EPYC), summing to 15 s.", "Our DFT code, HSE06 single point with band energies (4 atoms, 196 k-points, bands at 2 k-points): 23 s on 16 vCPUs (AMD EPYC).", "Our DFT code, r²SCAN DFPT Γ-point phonons, permittivity and Born charges with their ground state (4 atoms, 196 k-points, 600-point k-mesh for the density and further k-points of its own for the field's response): 49 s on 4 vCPUs (AMD EPYC).", "pydefect, finite-size charge corrections, 6 runs: 2 to 3 s each on 4 vCPUs, summing to 15 s.", "Its runs, timed or not, include those on the perfect crystal, and any on an element, but not those behind its hull of competing phases."]}}